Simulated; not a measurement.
{"formula": "Ba2CuZn7", "space_group": "P-4m2", "property": "orbital make-up of the electronic states", "method": {"name": "r²SCAN, with Löwdin's projections of the states", "program": "our DFT code", "known_error": "In our tests on 61 crystals, our DFT code and VASP agreed within 0.05 eV on a centre and 1 point on a share nine times in ten, but another choice of orbitals often changes a share by 10 to 60% of itself, and typically moves a centre by 0.1 eV, or by 0.3 for an early metal's d and 0.7 for a metal's p."}, "notes": ["Our DFT code projects the states on free atoms' orbitals, made orthogonal by Löwdin's method, and our own script averages over energy, so counts and shares are approximate.", "A shell's centre is the mean energy of the middle 80% of its filled states, over all its element's atoms, and its marks are the means around their 10% and 90% points. Its count includes its share of the bonds, so a formally empty shell has one too.", "In our tests against measurement (in arXiv:1505.05245 and arXiv:2007.11150), r²SCAN put the d states of Zn and Cd 1.6 to 3.2 eV too high.", "Energies are from the Fermi level, and states are counted down to −12 eV, or −17 for Ba 5p and Zn 3d. A shell may have gaps between its marks, so its centre is a mean and needn't be a level. Weight in a distant band can pull a mark far out, and the centre too.", "Densities of states are of both spins, and are converged to about 5%, except beside narrow peaks and in dips. Those at the Fermi level are averaged over about 0.1 eV, so beside a steep edge they take in its tail.", "The empty d shell of Ba is projected on for the shares, and not for the counts.", "The d shell of Ba is wide enough to take in part of the neighbours' states, so its weight at the Fermi level can be too high.", "These states are calculated without spin–orbit coupling, which would split Ba 5p."], "caution": "Some of these results are doubtful; see the notes after them.", "structure": {"cell": {"a": 4.491, "c": 10.719}, "sites": [["Ba", "2g", 0, 0.5, 0.2454], ["Cu", "1a", 0, 0, 0], ["Zn", "1b", 0.5, 0.5, 0], ["Zn", "1c", 0.5, 0.5, 0.5], ["Zn", "1d", 0, 0, 0.5], ["Zn", "2g", 0, 0.5, 0.6196], ["Zn", "2g", 0, 0.5, 0.891]], "relaxed_in": "r²SCAN", "starting_structure": "a calculated one from the Alexandria database"}, "values": {"filled_shells": {"Ba 5p": {"electrons_per_atom": 6.0, "centre_eV": -13.6, "lower_mark_eV": -13.7, "upper_mark_eV": -13.4}, "Cu 3d": {"electrons_per_atom": 9.9, "centre_eV": -2.9, "lower_mark_eV": -3.4, "upper_mark_eV": -2.4}, "Zn 3d": {"electrons_per_atom": 10.0, "centre_eV": -7.35, "lower_mark_eV": -7.8, "upper_mark_eV": -6.9}}, "states_at_the_fermi_level_per_eV_per_atom": 0.55, "mean_states_per_eV_per_atom_in_ranges_from_the_fermi_level": {"−1.5 to 0 eV": 0.42, "−0.3 to 0 eV": 0.58, "0 to 0.3 eV": 0.53, "0 to 1.5 eV": 0.47}, "shares_at_the_fermi_level_percent": {"Ba 5d": 36, "Cu 3d": 1, "Zn 3d": 1, "the rest": 62}, "states_at_the_fermi_level_per_eV_per_atom_of_its_element": {"Ba 5d": 0.99, "Cu 3d": 0.075, "Zn 3d": 0.006}}, "ground_state": {"method": "r²SCAN", "program": "our DFT code", "energy_above_hull_meV_per_atom": 71, "magnetic_order": "none"}, "notes_on_the_results": {"notes": ["Within 1.5 eV of the Fermi level the density of states, per eV and atom and averaged over about 0.1 eV, is highest (0.65) at +0.55 eV. It stays above half of that from −1.33 to +1.33 eV. Within 1.5 eV of the Fermi level it is lowest (0.26) at the lower end of that range.", "The rest of the states lies in shells that aren't named, such as most elements' outer s, or in no orbital, as between the atoms. At the Fermi level it is so large that the named shells are a poor description. Most metals' empty p shells aren't projected on, so their neighbours' counts and shares take in part of that weight."]}, "run_times": {"this_property": ["Our DFT code, r²SCAN single point with density of states, 2 runs (10 atoms, 256 k-points, 1,350-point k-mesh for the density of states): 33 s each on 16 vCPUs (AMD EPYC).", "Of these, the runs added for the analysis of the shells (methods run: r²SCAN) used 8.8 vCPU-minutes.", "Of these, the runs added for the analysis of the Fermi level (methods run: r²SCAN) used 8.8 vCPU-minutes.", "A calculation may also rest on runs that weren't added for it."]}}